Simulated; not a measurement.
{"formula": "Ti6Ga2N", "space_group": "P4/mmm", "property": "relaxed structure and formation energy", "method": {"name": "r²SCAN", "program": "dft", "known_error": "On alloys and other crystals with few anions or none in our tests, it missed measured formation enthalpies by 0.05 eV per atom and volumes by 1.5% on average. Its competing phases and elements may have used one too. Put on one zero, their energies agreed within 0.13 meV per atom in nine of ten, but about one magnetic run in fifty ended in another state."}, "notes": ["A learned potential took the relaxation's first steps, and DFT finished it. No distortion of lower symmetry was looked for, except any that an order of spins or orbitals brings, so the crystal may be unstable against one.", "The hull is built from a list of measured and predicted phases of these elements, in the same method. Most of those were relaxed by a learned potential and then loosely by DFT, which in a few left the potential's cell as it was.", "In our tests the cohesive energies of 22 transition metals missed by 0.4 eV per atom on average, and a compound carries its elements' errors in proportion.", "The states at the Fermi level are averaged over about 0.1 eV.", "A label such as Ti1 counts that element's sites, in the structure's order.", "The formation energy is relative to ω-Ti (lower in r²SCAN than its usual form), α-Ga and N₂ molecules.", "Our list of phases has no other structure of this formula, so none was compared.", "r²SCAN can give a metal moments that are too large, or that the real one lacks, and can choose the wrong order."], "structure": {"cell": {"a": 4.098, "c": 7.951}, "sites": [["Ti", "2e", 0, 0.5, 0.5], ["Ti", "2f", 0, 0.5, 0], ["Ti", "2g", 0, 0, 0.2622], ["Ga", "2h", 0.5, 0.5, 0.253], ["N", "1a", 0, 0, 0]], "relaxed_in": "r²SCAN", "before_relaxation": {"source": "a calculated one, made by putting other elements into a structure from the Materials Project or the Crystallography Open Database and relaxing it with the learned potential PET-OMat", "space_group": "P4/mmm", "cell": {"a": 4.104, "c": 8.009}, "sites": [["Ti", "2e", 0, 0.5, 0.5], ["Ti", "2f", 0, 0.5, 0], ["Ti", "2g", 0, 0, 0.2607], ["Ga", "2h", 0.5, 0.5, 0.2531], ["N", "1a", 0, 0, 0]]}}, "values": {"formation_energy_eV_per_atom": -0.753, "energy_above_hull_meV_per_atom": 54, "cohesive_energy_eV_per_atom": 5.04, "band_gap_eV": 0.0, "states_at_fermi_level_per_eV_per_atom": 0.8, "unenhanced_sommerfeld_coefficient_mJ_per_K2_per_mol_of_atoms": 1.89, "density_g_per_cm3": 5.48, "volume_Å3_per_atom": 14.84, "magnetic_order": "antiferromagnetic", "kind_of_order_is_decided_in_this_method": true, "net_moment_μB_per_formula_unit": 0.0, "dimensions_of_bonding": 3, "is_polar": false, "nearest_neighbours_Å": {"Ti–N": 2.05, "Ti–Ti": 2.79, "Ti–Ga": 2.84}, "neighbours": {"Ti1": "8 Ti (4 at 2.79 and 4 at 2.90 Å) and 4 Ga at 2.84 Å [cuboctahedron]", "Ti2": "2 N at 2.05 Å (180° apart), 4 Ga at 2.87 Å and 8 Ti (4 at 2.90 and 4 at 2.92 Å)", "Ti3": "1 N at 2.08 Å, 8 Ti (4 at 2.79 and 4 at 2.92 Å) and 4 Ga at 2.90 Å", "Ga": "12 Ti (4 at 2.84, 4 at 2.87 and 4 at 2.90 Å) [cuboctahedron]", "N": "6 Ti (4 at 2.05 and 2 at 2.08 Å) [NTi₆ octahedron]"}, "shortest_distances_of_other_pairs_Å": {"Ga–Ga": 3.93}, "lowest_mixture_of_other_formulas": [{"formula": "Ti3GaN", "space_group": "Cmcm", "share_of_atoms": 0.556, "formation_energy_eV_per_atom": -1.175, "structure_is_from": "OQMD"}, {"formula": "Ti3Ga", "space_group": "P6_3/mmc", "share_of_atoms": 0.444, "formation_energy_eV_per_atom": -0.346, "structure_is_from": "the Materials Project"}], "energy_above_that_mixture_meV_per_atom": 54}, "run_times": {"relaxation_and_ground_state": ["The learned potential PET-MAD, first guess at the structure, which DFT may not use (9 atoms): 14 s on 4 vCPUs (AMD EPYC).", "r²SCAN single point, 10 runs: from 7 s (9 atoms, 216 k-points, light settings) to 34 s (9 atoms, 648 k-points, spin-polarised) on 4 vCPUs (AMD EPYC), summing to 3.2 min.", "r²SCAN single point, 5 runs (18 atoms, spin-polarised): from 14 s (108 k-points, light settings) to 37 s (350 k-points) on 16 vCPUs (AMD EPYC), summing to 2.0 min.", "r²SCAN relaxation, 3 runs (spin-polarised): from 24 s (9 atoms, 294 k-points, 11 steps) to 28 s (18 atoms, 150 k-points, 5 steps) on 16 vCPUs (AMD EPYC), summing to 78 s.", "r²SCAN single point, 3 runs (spin-polarised, light settings): from 27 s (9 atoms, 216 k-points) to 81 s (18 atoms, 144 k-points) on 4 vCPUs (AMD EPYC), summing to 3.0 min.", "r²SCAN single point, 2 runs (18 atoms, spin-polarised, light settings): 25 s (147 k-points) and 30 s (108 k-points) on 16 vCPUs (AMD EPYC).", "r²SCAN single point with band energies (18 atoms, 324 k-points, bands at 103 k-points, spin-polarised): 35 s on 16 vCPUs (AMD EPYC).", "Together these used 1.7 vCPU-hours."]}}